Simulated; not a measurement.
{"formula": "Rb3Cd2Br7", "space_group": "I4/mmm", "property": "relaxed structure and formation energy", "method": {"name": "r²SCAN+rVV10", "program": "dft"}, "notes": ["A learned potential took the relaxation's first steps, and DFT finished it. No distortion of lower symmetry was looked for, except any that an order of spins or orbitals brings, so the crystal may be unstable against one.", "The hull is built from a list of measured and predicted phases of these elements, in the same method. Most of those were relaxed by a learned potential and then loosely by DFT, which in a few left the potential's cell as it was.", "A label such as Rb1 counts that element's sites, in the structure's order.", "The formation energy is relative to bcc Rb, hcp Cd and solid Br₂.", "Our list of phases has no other structure of this formula, so none was compared.", "The gap of a halide in r²SCAN+rVV10 is typically 25 to 35% too narrow, by our tests."], "values": {"formation_energy_eV_per_atom": -1.52, "energy_above_hull_meV_per_atom": 33, "cohesive_energy_eV_per_atom": 2.81, "band_gap_eV": 2.21, "gap_is_direct": false, "least_direct_gap_eV": 2.61, "density_g_per_cm3": 4.21, "volume_Å3_per_atom": 34.21, "magnetic_order": "none", "dimensions_of_bonding": 3, "is_polar": false, "nearest_neighbours_Å": {"Cd–Br": 2.69, "Rb–Br": 3.37}, "neighbours": {"Rb1": "12 Br (8 at 3.77 and 4 at 3.86 Å) [RbBr₁₂ cuboctahedron]", "Rb2": "9 Br (1 at 3.37, 4 at 3.57 and 4 at 3.90 Å)", "Cd": "6 Br (1 at 2.69, 4 at 2.74 and 1 at 2.79 Å) [CdBr₆ octahedron, angles 86 to 94°]", "Br1": "2 Cd at 2.79 Å (180° apart) and 4 Rb at 3.86 Å", "Br2": "1 Cd at 2.69 Å and 5 Rb (1 at 3.37 and 4 at 3.90 Å)", "Br3": "2 Cd at 2.74 Å (172° apart) and 4 Rb (2 at 3.57 and 2 at 3.77 Å)"}, "lowest_mixture_of_other_formulas": [{"formula": "RbCdBr3", "space_group": "Pnma", "share_of_atoms": 0.694, "formation_energy_eV_per_atom": -1.463, "structure_is_from": "the Materials Project"}, {"formula": "Rb4CdBr6", "space_group": "R-3c", "share_of_atoms": 0.306, "formation_energy_eV_per_atom": -1.758, "structure_is_from": "the Materials Project"}], "energy_above_that_mixture_meV_per_atom": 33}, "structure": {"cell": {"a": 5.462, "c": 27.522}, "sites": [["Rb", "2a", 0, 0, 0], ["Rb", "4e", 0, 0, 0.1783], ["Cd", "4e", 0, 0, 0.3985], ["Br", "2b", 0, 0, 0.5], ["Br", "4e", 0, 0, 0.3009], ["Br", "8g", 0, 0.5, 0.0947]], "relaxed_in": "r²SCAN+rVV10", "before_relaxation": {"source": "a calculated one from the Alexandria database", "space_group": "I4/mmm", "cell": {"a": 5.604, "c": 28.003}, "sites": [["Rb", "2a", 0, 0, 0], ["Rb", "4e", 0, 0, 0.1784], ["Cd", "4e", 0, 0, 0.3987], ["Br", "2b", 0, 0, 0.5], ["Br", "4e", 0, 0, 0.3018], ["Br", "8g", 0, 0.5, 0.0953]]}}, "notes_on_the_results": {"notes": ["Through its 6 Br, Cd shares corners with 5 Cd (Cd–Br–Cd 172 to 180°). That count leaves out Rb.", "The relaxed crystal is itself among the listed phases, one from Alexandria.", "No moments survive from a start with parallel spins.", "The band gap is indirect, from a point near k = (0.42, 0.42, 0) to Γ. The least direct gap lies at Γ. Here k is in the reciprocal axes of the conventional cell."], "on_the_method": {"known_error": "On compounds with a large volume per atom in our tests, it missed measured formation enthalpies by 0.06 eV per atom and volumes by 1.7% on average. Its competing phases and elements may have used any of our builds. Put on one zero, their energies agreed within 0.13 meV per atom in nine of ten, but about one magnetic run in fifty ended in another state."}}, "run_times": {"relaxation_and_ground_state": ["The learned potential PET-MAD, first guess at the structure, which DFT may not use (12 atoms): 11 s on 4 vCPUs (Intel Xeon).", "r²SCAN+rVV10 single point, 2 runs (12 atoms): 10 s (25 k-points, spin-polarised) and 11 s (100 k-points) on 4 vCPUs.", "r²SCAN+rVV10 relaxation (12 atoms, 25 k-points, 6 steps): 15 s on 4 vCPUs (Intel Xeon).", "r²SCAN+rVV10 single point with band energies, 2 runs (12 atoms, 25 k-points): 5 s (bands at 30 k-points) and 18 s (bands at 38 k-points) on 16 vCPUs.", "r²SCAN+rVV10 single point with band energies (12 atoms, 25 k-points, bands at 10 k-points): 9 s on 4 vCPUs (AMD EPYC).", "Together these used 9.9 vCPU-minutes."]}}